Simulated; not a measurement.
{"subject": "Diffusion of one Mn adatom on Au(100)", "series": ["Adatoms on Au(100), in which the adatom changes", "Mn adatoms on metals' fcc (100) faces, in which the substrate's metal changes"], "substrate": "The cell has Au₈₀ and one adatom, in 11.60 × 11.60 Å at 90°, and is 23.7 Å high. It was cut from the fcc crystal (a = 4.101 Å in r²SCAN+rVV10), with close-packed rows along x, and its lowest 32 atoms are held. The clean slab was relaxed in each semilocal method, also from one random shake, which found nothing lower by over 0.02 eV. No other reconstruction was tried, whatever the real face does.", "method": {"r²SCAN+rVV10": "Plane-wave PAW in the DFT code, with a cutoff of 510 eV (the middle of a smooth one), 3 × 3 k-points centred on Γ, Gaussian smearing of 0.15 eV extrapolated to zero, and a dipole correction. Spin is collinear, with a free moment. Each site and saddle is converged to 0.03 eV/Å on DFT's own forces, and each saddle's DFT curvature along its path is negative or nearly zero, unless a doubt says otherwise. Forces had an SCF tolerance of 1e-6 eV an atom, which is looser than the default. Each energy had the default, and the program's search for lower electronic states.", "PBEsol": "Converged in the same way at its own lattice constant (-0.4%), with a cutoff of 420 eV. Its points began at r²SCAN+rVV10's, and it had no search of its own for other sites or paths.", "RPBE": "Converged in the same way at its own lattice constant (+2.4%), with a cutoff of 420 eV. Its points began at r²SCAN+rVV10's, and it had no search of its own for other sites or paths.", "search": "The learned potential PET-OMat-S v1.0.0, corrected to this case's 16 r²SCAN+rVV10 points, proposed the structures. From 5 unlike places it found 1 site and traced 1 path between sites, and 2 exchanges with one surface atom, of which DFT followed the lowest if it came within about 0.6 eV of the hops. Every energy here is DFT's, but which sites a saddle joins, and the stability of each point in other directions, rest on that corrected potential.", "left_out": "The energies have no zero-point or thermal part, and no spin–orbit coupling. The cell is neutral, and the surface has no defects but those named."}, "known_errors": ["Against 87 measured barriers on flat faces, mostly of metals, r²SCAN+rVV10's median error is 26% (0.08 eV), more often too high than too low, which misses our mark of 20%. Between cases that share an adatom or a substrate and differ by over 0.1 eV, it has the right order in 169 of 186 pairs, with a mean error of 47% of the mean difference. The measurements have errors too, and those of different laboratories sometimes differ severalfold. On the 67 that all three have, the median errors are 25% in r²SCAN+rVV10, 26% in PBEsol and 19% in RPBE.", "Against 26 measured adsorption energies of metal atoms, nearly all on metals, r²SCAN+rVV10's median error is 26% (0.53 eV; always guessing the measured median gives 15%), and it binds too strongly in 21. That misses our mark of 10%.", "A harder search from other starts, begun on another potential, was made for 24 random cases of this sort. It changed none of 31 barriers by over 0.03 eV, and 2 more had a value in only one of the searches. Rearranged structures are only met by chance, and it met one over 0.1 eV below the usual search's lowest in 1 of those cases. In one its lowest site was 1.6 eV (20%) higher.", "In 15 random cases on flat metals, two more layers with a finer k-mesh and more vacuum changed barriers by a mean of 0.01 eV (2% of their mean size) and at most 0.03 eV, and adsorption energies by a mean of 0.04 eV (1% or less of their mean size) and at most 0.14 eV. In 1 case the larger cell gave no barrier. In one more the two cells' lowest sites were unlike structures, 2.8 eV apart.", "In 11 random cases on flat metals, a wider cell changed barriers by a mean of 0.01 eV (3% of their mean size) and at most 0.07 eV, and adsorption energies by a mean of 0.04 eV (1% of their mean size) and at most 0.11 eV. In one more the two cells' lowest sites were unlike structures, 1.1 eV apart."], "meanings": "An adsorption energy is from the clean slab and the free atom, and is negative where the atom binds. A barrier for hopping is the highest saddle on the lowest route that was found from the adatom's lowest site to a copy of it, less that site's energy. A structure counts as rearranged, and not as a site, if an atom of the slab has left its place, or if the adatom lies over 2 Å below where it would touch the slab from above (by covalent radii). In an exchange the adatom takes a surface atom's place, and that atom becomes the adatom. Its barrier also counts from the lowest site.", "energies_eV": {"barrier for hopping, in the easiest direction": {"r²SCAN+rVV10": 0.747, "PBEsol": 0.884, "RPBE": 0.735}, "barrier for exchange with a surface atom": {"r²SCAN+rVV10": 0.228, "PBEsol": 0.269, "RPBE": 0.09}, "adsorption energy": {"r²SCAN+rVV10": -3.431, "PBEsol": -3.66, "RPBE": -2.718}}, "agreement_between_methods": ["The barrier for hopping spans 0.149 eV among these 3 methods, or 19% of their mean size.", "The adsorption energy spans 0.942 eV among these 3 methods, or 29% of their mean size.", "Of the easiest hop and exchange, exchange is lower in r²SCAN+rVV10, PBEsol and RPBE.", "They agree on the sign of each energy that more than one of them gives."], "rates_per_second": {"about": "At 25, 100, 250 and 400 °C, for crossing one copy of that saddle from the site that its barrier counts from, by transition-state theory with no tunnelling or recrossing. Every method takes r²SCAN+rVV10's prefactors, which treat the adatom alone, on a held slab, as a quantum harmonic oscillator. The prefactors haven't been checked against measurements, and an error of 0.1 eV in a barrier changes a rate 49-fold at 25 °C and 5.6-fold at 400 °C.", "hopping, in the easiest direction": {"prefactor": "4.4e12, 4.4e12, 4.4e12, 4.4e12 (from vibrations of 4.7, 4.7 and 4.8 THz at the site, and 4.5 and 5.4 THz across the saddle)", "r²SCAN+rVV10": "1.0e0, 3.6e2, 2.8e5, 1.1e7", "PBEsol": "5.0e-3, 5.1e0, 1.3e4, 1.0e6", "RPBE": "1.7e0, 5.2e2, 3.6e5, 1.4e7", "fastest_over_slowest": "3.3e2, 1.0e2, 27, 13"}, "exchange with a surface atom": {"prefactor": "4.4e12, 4.4e12, 4.4e12, 4.4e12 (assumed to be that for hopping in the easiest direction, so these rates may be tenfold off or more)", "note": "The barrier is under 3 kT from 100 °C in RPBE. The motion is then no longer by separate hops, and the rate is only a scale.", "r²SCAN+rVV10": "6.2e8, 3.7e9, 2.8e10, 8.6e10", "PBEsol": "1.3e8, 1.0e9, 1.1e10, 4.2e10", "RPBE": "1.3e11, 2.7e11, 5.9e11, 9.2e11", "fastest_over_slowest": "1.1e3, 2.6e2, 53, 22"}}, "routes_in_r²SCAN+rVV10": {"barrier for hopping, in the easiest direction": "Routes of this height span the whole plane. On the corrected potential one of them has 1 move, of 2.9 Å, and advances by (2.9, 0.0) Å.", "barrier for exchange with a surface atom": "On the corrected potential the Au atom that is pushed out ends 4.0 Å from where the adatom was."}, "sites_and_saddles_in_r²SCAN+rVV10": {"lowest site": {"place": "a fourfold hollow", "nearest_neighbours_A": "4 Au at 2.60", "height_over_the_clean_slab's_outermost_atom_A": 1.49, "most_displaced_atom_of_the_slab": "Au, by 0.14 Å", "adatom's_Bader_charge_e": 0.93, "adatom's_Hirshfeld_moment_muB": 4.68, "cell's_moment_muB": 4.96, "change_in_the_work_function_eV": -0.44, "atoms_around_the_adatom_A": "Mn 0.00 0.00 0.00; Au -1.54 1.54 -1.43; Au 1.54 -1.54 -1.43; Au 1.54 1.54 -1.43; Au -1.54 -1.54 -1.43; Au 0.00 0.00 -3.46"}, "saddle of the hop": {"energy_over_the_lowest_site_eV": 0.747, "place": "a bridge", "nearest_neighbours_A": "2 Au at 2.52", "height_over_the_clean_slab's_outermost_atom_A": 1.94, "most_displaced_atom_of_the_slab": "Au, by 0.18 Å", "adatom's_Bader_charge_e": 0.79, "adatom's_Hirshfeld_moment_muB": 5.06, "cell's_moment_muB": 5.49, "change_in_the_work_function_eV": -0.53, "adatom's_rough_share_of_the_motion_along_the_path": 0.94, "atoms_around_the_adatom_A": "Mn 0.00 0.00 0.00; Au 0.00 1.63 -1.92; Au 0.00 -1.63 -1.92; Au -2.87 -1.45 -1.90; Au -2.87 1.45 -1.91; Au 2.87 -1.45 -1.91; Au 2.87 1.45 -1.91"}, "saddle of the exchange": {"energy_over_the_lowest_site_eV": 0.228, "nearest_neighbours_A": "1 Au at 2.53, 2 Au at 2.55, 1 Au at 2.72, 1 Au at 2.99", "height_over_the_clean_slab's_outermost_atom_A": 1.07, "most_displaced_atom_of_the_slab": "Au, by 1.19 Å, with its neighbours 1 Mn at 2.53, 2 Au at 2.65, 1 Au at 2.88 Å", "adatom's_Bader_charge_e": 0.98, "adatom's_Hirshfeld_moment_muB": 4.53, "cell's_moment_muB": 4.77, "change_in_the_work_function_eV": -0.22, "adatom's_rough_share_of_the_motion_along_the_path": 0.28, "atoms_around_the_adatom_A": "Mn 0.00 0.00 0.00; Au -1.77 -1.77 -0.38; Au 1.96 -1.25 -1.06; Au -1.25 1.96 -1.06; Au 1.78 1.78 -1.01; Au 0.29 0.29 -2.96; Au -2.54 0.35 -3.03; Au 0.35 -2.54 -3.03"}, "end of the exchange": {"nearest_neighbours_A": "1 Au at 2.60, 1 Au at 2.78, 4 Au at 2.82, 1 Au at 2.89, 2 Au at 3.08", "height_over_the_clean_slab's_outermost_atom_A": -0.02, "most_displaced_atom_of_the_slab": "Au, by 2.51 Å, with its neighbours 1 Mn at 2.60, 2 Au at 2.71, 1 Au at 2.76 Å", "place": "in the place of the atom that it pushed out", "adatom's_Bader_charge_e": 1.08, "adatom's_Hirshfeld_moment_muB": 4.45, "cell's_moment_muB": 4.63, "change_in_the_work_function_eV": -0.11, "atoms_around_the_adatom_A": "Mn 0.00 0.00 0.00; Au -1.44 -1.44 1.62; Au 1.36 1.36 -2.00; Au 2.82 -0.07 0.00; Au -0.07 2.82 0.00; Au 1.34 -1.51 -1.97; Au -1.51 1.34 -1.97; Au -1.51 -1.51 -1.96; Au 0.05 -3.08 0.07; Au -3.08 0.05 0.07; Au 2.82 2.82 0.02; Au -0.07 -0.07 -4.06; Au 2.88 -2.96 0.02; Au -2.96 2.88 0.02"}}, "clean_surface": {"work_function_eV": {"r²SCAN+rVV10": 5.12, "PBEsol": 5.16, "RPBE": 4.89}, "top_layer's_d_band_centre_from_the_Fermi_level_eV": {"r²SCAN+rVV10": {"Au": -3.55}}}, "free_atom": {"moment_muB": {"r²SCAN+rVV10": 5.0, "PBEsol": 5.0, "RPBE": 5.0}}, "run_times": ["r²SCAN+rVV10 relaxation of a bulk metal in the DFT code (1 atoms): 8 s on 8 vCPUs (AMD EPYC).", "r²SCAN+rVV10 relaxation of a clean slab (80 atoms): 464 s on 16 vCPUs (AMD EPYC).", "search for sites and paths on the learned potential PET-OMat-S v1.0.0 (81 atoms): 91 s on 8 vCPUs (AMD EPYC).", "r²SCAN+rVV10 single points that steer the search in the DFT code, 4 runs (81 atoms): 18 to 19 s each on one H100.", "search for sites and paths on the learned potential PET-OMat-S v1.0.0, corrected to the DFT points so far, 2 runs (81 atoms): 169 to 177 s each on 8 vCPUs (AMD EPYC).", "r²SCAN+rVV10 points that settle a minimum, and its search for lower states, in the DFT code, 2 runs (81 atoms): 46 to 71 s each on one H100.", "r²SCAN+rVV10 points that settle a saddle, and its search for lower states, in the DFT code, 2 runs (81 atoms): 47 to 90 s each on one H100.", "r²SCAN+rVV10 single point of a clean slab, with the search for lower states, in the DFT code (80 atoms): 1,229 s on 16 vCPUs (AMD EPYC 9755).", "r²SCAN+rVV10 states of a free atom in the DFT code (1 atoms): 39 s on 8 vCPUs (AMD EPYC).", "r²SCAN+rVV10 single points for the adatom's vibrations in the DFT code, 2 runs (81 atoms): 43 to 51 s each on one H100.", "PBEsol relaxation of a bulk metal in the DFT code (1 atoms): 7 s on 8 vCPUs (AMD EPYC).", "PBEsol relaxation of a clean slab, 2 runs (80 atoms): 29 to 380 s each on 16 vCPUs (AMD EPYC, Intel Xeon).", "PBEsol single point of a clean slab, with the search for lower states, in the DFT code (80 atoms): 315 s on 16 vCPUs (Intel Xeon).", "PBEsol states of a free atom in the DFT code (1 atoms): 10 s on 8 vCPUs (AMD EPYC).", "PBEsol points that settle a minimum, and its search for lower states, in the DFT code (81 atoms): 35 s on one H100.", "PBEsol points that settle a saddle, and its search for lower states, in the DFT code, 2 runs (81 atoms): 38 to 39 s each on one H100.", "RPBE relaxation of a bulk metal in the DFT code (1 atoms): 7 s on 8 vCPUs (AMD EPYC).", "RPBE relaxation of a clean slab, 2 runs (80 atoms): 28 to 1,158 s each on 16 vCPUs (AMD EPYC, Intel Xeon).", "RPBE single point of a clean slab, with the search for lower states, in the DFT code (80 atoms): 595 s on 16 vCPUs (Intel Xeon).", "RPBE states of a free atom in the DFT code (1 atoms): 13 s on 8 vCPUs (AMD EPYC).", "RPBE points that settle a minimum, and its search for lower states, in the DFT code (81 atoms): 44 s on one H100.", "RPBE points that settle a saddle, and its search for lower states, in the DFT code, 2 runs (81 atoms): 33 to 51 s each on one H100."]}